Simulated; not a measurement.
{"formula": "Al2O3", "space_group": "Pbcn", "property": "dielectric response", "method": {"name": "r²SCAN perturbation theory, at 0 K", "program": "dft", "known_error": "In our tests against measurements, in r²SCAN, electronic permittivities of main-group and closed-shell compounds were typically 4% too high (65 crystals), and static ones under 20 were 4% off (85, mostly measured at room temperature)."}, "notes": ["The indices and the reflectance, at normal incidence, hold well below the gap and above the vibrations, and the polarisability is by Clausius and Mossotti's relation. A single permittivity is a mean over directions, and the single index and the reflectance follow from the mean electronic permittivity. The principal indices are listed lowest first, and the birefringence is their spread.", "Tensors have x along a and y in the plane of a and b, and a Born tensor is that of the atom at its site's listed position, with a row for each direction of the field. An element's sites are numbered in the structure's order.", "The listed frequencies are harmonic, at Γ and transverse, with each degenerate set given once. Stability away from Γ wasn't calculated.", "The remaining notes are on the crystal's structure and ground state.", "The gap in r²SCAN is typically 20 to 30% too narrow, by our tests."], "structure": {"cell": {"a": 7.018, "b": 4.798, "c": 4.939}, "sites": [["Al", "8d", 0.1093, 0.2479, 0.031], ["O", "4c", 0, 0.9501, 0.25], ["O", "8d", 0.1541, 0.393, 0.3981]], "relaxed_in": "r²SCAN", "starting_structure": "a calculated one from the Materials Project"}, "values": {"static_permittivity": 11.6, "electronic_permittivity": 3.18, "ionic_permittivity": 8.43, "refractive_index": 1.78, "principal_refractive_indices": [1.782, 1.785, 1.786], "birefringence": 0.003, "reflectance_below_the_gap": 0.079, "electronic_polarisability_Å3_per_formula_unit": 4.18, "static_permittivity_tensor": [[13.8, 0, 0], [0, 9.91, 0], [0, 0, 11.2]], "electronic_permittivity_tensor": [[3.19, 0, 0], [0, 3.18, 0], [0, 0, 3.19]], "born_charges_e": [{"site": "Al", "mean": 3.01, "tensor": [[3.02, 0, -0.1], [0.03, 3.01, 0.08], [-0.07, 0.04, 3.0]]}, {"site": "O1", "mean": -1.99, "tensor": [[-1.76, 0, -0.02], [0, -2.08, 0], [-0.06, 0, -2.13]]}, {"site": "O2", "mean": -2.02, "tensor": [[-2.14, 0.04, -0.12], [0, -1.97, -0.13], [-0.07, -0.18, -1.94]]}], "infrared_active_frequencies_cm-1": [214, 255, 360, 367, 371, 406, 408, 420, 443, 467, 531, 542, 543, 555, 585, 608, 661, 693, 739, 779], "permittivity_that_each_adds": [0.21, 0.05, 1.6, 0.32, 0.04, 0.04, 1.73, 1.25, 0.0, 0.75, 0.43, 1.08, 0.39, 0.42, 0.02, 0.0, 0.07, 0.01, 0.01, 0.04], "other_optical_frequencies_cm-1": [274, 292, 305, 313, 343, 345, 346, 364, 367, 385, 399, 420, 427, 434, 444, 453, 460, 462, 505, 520, 527, 530, 533, 534, 553, 560, 615, 626, 646, 665, 670, 670, 722, 731, 766, 809, 814], "highest_polar_longitudinal_frequency_cm-1": 901}, "measured": ["Measured on Al2O3 (sapphire, R-3c): electronic permittivity 3.071 (single crystal, extrapolated from visible refractive index, refractive index dispersion).", "Measured on Al2O3 (phase not stated): electronic permittivity 3.1.", "Measured on Al2O3 (R-3c): electronic permittivity 3.1 (single crystal, 300 K).", "Measured on Al2O3 (corundum, R-3c): highest zone-centre phonon 751 cm⁻¹ (ceramic, Raman backscattering).", "Measured on Al2O3 (phase not stated): refractive index 1.76 (mean index).", "Measured on Al2O3 (sapphire, R-3c): refractive index 1.76 (birefringent).", "Measured on Al2O3 (corundum, R-3c): size of the birefringence 0.008 (ruby and sapphire varieties).", "Measured on Al2O3 (R-3c): static permittivity 10 (substrate, at 10 GHz).", "Measured on Al2O3 (amorphous): static permittivity 9.8 (ac value).", "Measured on Al2O3 (alumina): static permittivity 9.9 (ceramic)."], "ground_state": {"method": "r²SCAN", "program": "dft", "energy_above_hull_meV_per_atom": 101, "magnetic_order": "none"}, "notes_on_the_results": {"notes": ["Of the 8.43 that the ions add to the mean permittivity, 1.73 comes from the vibration at 408 cm⁻¹ (kinetic energy 73% O and 27% Al), 1.60 from that at 360 cm⁻¹ (55% Al and 45% O) and 1.25 from that at 420 cm⁻¹ (78% O and 22% Al). The lowest vibration that adds 0.1 or more is at 214 cm⁻¹ (50% Al and 50% O), and adds 0.21. The polar vibrations' mean frequency, weighted by what each adds and taken over inverse squares, is 413 cm⁻¹.", "The lowest optical vibration's kinetic energy is 50% Al and 50% O, and the highest one's 97% O.", "The structure's symmetry forbids piezoelectricity.", "The remaining notes are on the crystal's structure and ground state.", "The crystal lies 101 meV per atom above another structure of this formula, a measured one (COD 2300448) in space group R-3c."]}, "run_times": {"this_property": ["r²SCAN DFPT Γ-point phonons, permittivity and Born charges with their ground state (20 atoms, 72 k-points, further k-points of its own for the field's response): 20 s on 16 vCPUs (AMD EPYC)."]}}